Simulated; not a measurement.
{"formula": "FeSc4Br5", "space_group": "P4_2/nnm", "property": "a calculation that gave no result", "of": {"calculation": "a Mössbauer calculation", "settings": {"element": "Fe"}}, "method": {"name": "a Mössbauer calculation, for the crystal as relaxed in r²SCAN+rVV10", "program": "dft"}, "notes": ["The remaining notes are on the crystal's structure and ground state.", "Without a U, the gap in r²SCAN+rVV10 of a compound with moments on an open d shell can be several times too narrow.", "r²SCAN+rVV10 can choose the wrong magnetic order, or give one to a crystal that really has none."], "caution": "The crystal's structure or ground state is in some doubt; see the notes after the results.", "structure": {"origin_choice": 2, "cell": {"a": 10.946, "c": 15.996}, "sites": [["Fe", "8m", 0.1499, 0.8501, 0.1818], ["Sc", "8m", 0.1208, 0.8792, 0.341], ["Sc", "8m", 0.1373, 0.8627, 0.0282], ["Sc", "16n", 0.0709, 0.1346, 0.8254], ["Br", "8k", 0.1201, 0.1201, 0], ["Br", "8m", 0.1108, 0.8892, 0.8358], ["Br", "8m", 0.1223, 0.8777, 0.5157], ["Br", "16n", 0.1249, 0.1433, 0.3389]], "relaxed_in": "r²SCAN+rVV10", "starting_structure": "a calculated one from the Materials Project"}, "ground_state": {"method": "r²SCAN+rVV10", "program": "dft", "energy_above_hull_meV_per_atom": 0, "magnetic_order": "antiferromagnetic", "kind_of_order_is_decided_in_this_method": false}, "notes_on_the_results": {"notes": ["The electrons settled in another state when they were calculated again.", "The remaining notes are on the crystal's structure and ground state.", "The magnetic order is undecided, since the lowest states are too close to rank with confidence."]}, "run_times": {"this_calculation": ["r²SCAN+rVV10 single point with electric field gradients, 2 runs (80 atoms, 36 k-points, spin-polarised): 14 to 42 min each on 16 vCPUs."]}}